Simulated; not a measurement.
{"formula": "Li3Mn3CrO8", "space_group": "C2/m", "property": "Bader charges", "method": {"name": "r²SCAN+U (U = 1.7 eV on Mn and 1 eV on Cr), with Bader's analysis of the density", "program": "our DFT code", "known_error": "In our tests on over 100 crystals, our DFT code's and VASP's mean charges of an element differed by 0.01 e in the median, and by about 0.3 e at most, in perchlorates, where our DFT code's match a calculation with all the electrons."}, "notes": ["Sites are numbered by element in the order of the structure's list, and are given only where an element's atoms differ by 0.05 e or more.", "A Bader charge is not an oxidation state: in a salt it's usually smaller, and in an alloy it also counts how the atoms share the space.", "Our own script averages the atoms' charges, and gives any maximum of the density on a bond between two like atoms of a non-metal or metalloid to those atoms.", "The remaining notes are on the crystal's structure and ground state.", "In our tests on oxides, the gap in r²SCAN with a U missed measured ones by 0.5 eV on average, and was about as often too wide as too narrow.", "r²SCAN+U can choose the wrong magnetic order, or give one to a crystal that really has none."], "caution": "The crystal's structure or ground state is in some doubt; see the notes after the results.", "values": {"mean_charges_e": {"Li": 0.91, "Mn": 1.85, "Cr": 1.8, "O": -1.26}, "charges_of_unlike_sites_e": {"Mn1": 1.97, "Mn2": 1.79, "O1": -1.24, "O2": -1.35, "O3": -1.23}, "mean_basin_volumes_Å3": {"Li": 3.1, "Mn": 7.4, "Cr": 7.5, "O": 13.0}}, "structure": {"cell": {"a": 10.017, "b": 5.885, "c": 6.022, "beta": 126.38}, "sites": [["Li", "2a", 0, 0, 0], ["Li", "4e", 0.25, 0.25, 0], ["Mn", "2d", 0, 0.5, 0.5], ["Mn", "4f", 0.25, 0.25, 0.5], ["Cr", "2c", 0, 0, 0.5], ["O", "4i", 0.2422, 0, 0.7018], ["O", "4i", 0.2642, 0, 0.2484], ["O", "8j", 0.0085, 0.254, 0.2927]], "relaxed_in": "r²SCAN+U (U = 1.7 eV on Mn and 1 eV on Cr)", "starting_structure": "a calculated one from the Alexandria database"}, "ground_state": {"method": "r²SCAN+U", "program": "our DFT code", "energy_above_hull_meV_per_atom": 81, "magnetic_order": "antiferromagnetic", "kind_of_order_is_decided_in_this_method": false}, "notes_on_the_results": {"notes": ["The remaining notes are on the crystal's structure and ground state.", "The magnetic order is undecided, since the lowest states are too close to rank with confidence."]}, "run_times": {"this_property": ["Our DFT code, r²SCAN+U single point with Bader charges (30 atoms, 147 k-points, spin-polarised): 47 s on 16 vCPUs (Intel Xeon)."]}}